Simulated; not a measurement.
{"formula": "BaPbSnBr6", "space_group": "P4_2nm", "property": "relaxed structure and formation energy", "method": {"name": "r²SCAN+rVV10", "program": "dft"}, "notes": ["A learned potential took the relaxation's first steps, and DFT finished it. No distortion of lower symmetry was looked for, except any that an order of spins or orbitals brings, so the crystal may be unstable against one.", "The values with spin–orbit coupling rest on a further run, with no atom moved. All the others leave it out. In our tests on four compounds of Pb, formation energies lay 0.12 eV per atom below measured enthalpies on average without the coupling, and 0.03 below with it.", "The hull is built from a list of measured and predicted phases of these elements, in the same method. Most of those were relaxed by a learned potential and then loosely by DFT, which in a few left the potential's cell as it was.", "Without spin–orbit coupling, which lowers free atoms of Tl, Pb, Bi and Po, the cohesive energy is too high.", "A label such as Br1 counts that element's sites, in the structure's order.", "The formation energy is relative to bcc Ba, fcc Pb, grey Sn and solid Br₂.", "Our list of phases has no other structure of this formula, so none was compared.", "Without spin–orbit coupling, the gap in r²SCAN+rVV10 of a halide of Tl or Pb is typically about 10% too narrow.", "With spin–orbit coupling a gap in r²SCAN+rVV10 is usually too narrow, so it needn't be nearer the real one than the gap without."], "structure": {"cell": {"a": 7.14, "c": 13.917}, "sites": [["Ba", "2a", 0, 0, 0], ["Pb", "2a", 0, 0, 0.332], ["Sn", "2a", 0, 0, 0.6676], ["Br", "4c", 0.1871, 0.1871, 0.5024], ["Br", "4c", 0.2016, 0.2016, 0.8218], ["Br", "4c", 0.2063, 0.2063, 0.1757]], "relaxed_in": "r²SCAN+rVV10", "before_relaxation": {"source": "a calculated one from the Alexandria database", "space_group": "P4_2nm", "cell": {"a": 7.262, "c": 14.111}, "sites": [["Ba", "2a", 0, 0, 0], ["Pb", "2a", 0, 0, 0.3316], ["Sn", "2a", 0, 0, 0.6677], ["Br", "4c", 0.1857, 0.1857, 0.5023], ["Br", "4c", 0.2009, 0.2009, 0.8221], ["Br", "4c", 0.2056, 0.2056, 0.1755]]}}, "values": {"formation_energy_eV_per_atom": -1.389, "energy_above_hull_meV_per_atom": 92, "cohesive_energy_eV_per_atom": 3.35, "band_gap_eV": 2.95, "gap_is_direct": false, "least_direct_gap_eV": 3.03, "density_g_per_cm3": 4.41, "volume_Å3_per_atom": 39.41, "magnetic_order": "none", "formation_energy_with_spin_orbit_eV_per_atom": -1.352, "band_gap_with_spin_orbit_eV": 2.3, "least_direct_gap_with_spin_orbit_eV": 2.48, "dimensions_of_bonding": 3, "is_polar": true, "nearest_neighbours_Å": {"Sn–Br": 2.96, "Pb–Br": 3.01, "Ba–Br": 3.16}, "neighbours": {"Ba": "6 Br (2 at 3.16 and 4 at 3.21 Å) [BaBr₆ octahedron, angles 79 to 100°]", "Pb": "6 Br (2 at 3.01, 2 at 3.02 and 2 at 3.03 Å) [PbBr₆ octahedron, angles 77 to 98°]", "Sn": "6 Br (2 at 2.96, 2 at 2.97 and 2 at 2.98 Å) [SnBr₆ octahedron, angles 79 to 97°]", "Br1": "1 Sn at 2.98 Å, 1 Pb at 3.03 Å and 1 Ba at 3.16 Å", "Br2": "1 Sn at 2.96 Å, 1 Pb at 3.02 Å and 1 Ba at 3.21 Å", "Br3": "1 Sn at 2.97 Å, 1 Pb at 3.01 Å and 1 Ba at 3.21 Å"}, "lowest_mixture_of_other_formulas": [{"formula": "BaBr2", "space_group": "Pnma", "share_of_atoms": 0.333, "formation_energy_eV_per_atom": -2.556, "structure_is_from": "the Materials Project"}, {"formula": "PbBr2", "space_group": "Pnma", "share_of_atoms": 0.333, "formation_energy_eV_per_atom": -1.055, "structure_is_from": "the Materials Project"}, {"formula": "SnBr2", "space_group": "Pnma", "share_of_atoms": 0.333, "formation_energy_eV_per_atom": -0.832, "structure_is_from": "the Materials Project"}], "energy_above_that_mixture_meV_per_atom": 92}, "notes_on_the_results": {"notes": ["Through its 6 Br, Ba shares edges with 1 Pb and 1 Sn, and corners with 4 Pb and 4 Sn. Through its 6 Br, Pb shares edges with 1 Ba and 1 Sn, and corners with 4 Ba and 4 Sn. Through its 6 Br, Sn shares edges with 1 Ba and 1 Pb, and corners with 4 Ba and 4 Pb.", "No moments survive from a start with parallel spins.", "The band gap is indirect, from Γ to a point near k = (0.44, 0.06, 0.5). The least direct gap lies at Γ. Here k is in the reciprocal axes of the conventional cell."], "on_the_method": {"known_error": "On compounds with a large volume per atom in our tests, it missed measured formation enthalpies by 0.06 eV per atom and volumes by 1.7% on average. Its competing phases and elements may have used any of our builds. Put on one zero, their energies agreed within 0.13 meV per atom in nine of ten, but about one magnetic run in fifty ended in another state."}}, "run_times": {"relaxation_and_ground_state": ["The learned potential PET-MAD, first guess at the structure, which DFT may not use (18 atoms): 10 s on 4 vCPUs (Intel Xeon).", "r²SCAN+rVV10 single point, 2 runs (18 atoms): 16 s (8 k-points) and 35 s (16 k-points, spin-polarised) on 4 vCPUs (Intel Xeon).", "r²SCAN+rVV10 relaxation, 2 runs (18 atoms): 14 s (16 k-points, 5 steps) and 21 s (64 k-points, 2 steps) on 16 vCPUs (Intel Xeon).", "r²SCAN+rVV10 single point with band energies, 2 runs (18 atoms, 16 k-points): 14 s (bands at 22 k-points) and 16 s (bands at 23 k-points) on 16 vCPUs (Intel Xeon).", "r²SCAN+rVV10 single point with band energies, 2 runs (18 atoms, 16 k-points, bands at 7 k-points): 32 to 33 s each on 4 vCPUs (Intel Xeon).", "r²SCAN+rVV10+SOC single point with band energies, 2 runs (18 atoms, 8 k-points): 33 s (bands at 11 k-points) and 40 s (with a search for the band edges over many further k-points) on 16 vCPUs (Intel Xeon).", "Together these used 45 vCPU-minutes."]}}